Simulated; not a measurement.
{"formula": "ZrNi4Zn", "space_group": "F-43m", "property": "phonon spectrum", "method": {"name": "harmonic phonons by finite displacements in r²SCAN", "program": "The DFT code for the forces and phonopy 4.13 for the interpolation, with our own scripts for the force constants and sums", "known_error": "In our tests on crystals that r²SCAN makes metals without moments, the entropy at 298 K was typically 2% from the measured one and at worst 13% too low (13 crystals), the highest optical frequency at Γ, without any longitudinal shift, typically 4% and at worst 14% (14), and the zone's boundary wasn't tested."}, "notes": ["The force constants are from frozen waves at 6 distinct wavevectors, on a superlattice that is at least 13 Å across.", "The electrons are smeared by 0.15 eV, which weakens any anomaly that comes from the Fermi surface.", "The sums over the modes are given whether or not the crystal survives to each temperature, and leave out anharmonicity, thermal expansion and the electrons' part.", "The k-points can move a metal's low modes far: in our tests a denser mesh raised one by half in one metal, and made a large imaginary one real in another.", "An instability that the Fermi surface causes between the calculated wavevectors could be missed, as could a weak one to a uniform strain.", "The Debye temperature is that of a Debye spectrum with the same mean frequency, and can lie far from the usual one, which rests on the sound waves.", "The dispersion's lines are in the reciprocal axes of the conventional cell, and run from Γ up to the wave that doubles the primitive cell. A point with * is interpolated, which is least sure for the lowest branches, and can make a real mode imaginary."], "structure": {"cell": {"a": 6.711}, "sites": [["Zr", "4a", 0, 0, 0], ["Ni", "16e", 0.6241, 0.6241, 0.6241], ["Zn", "4c", 0.25, 0.25, 0.25]], "relaxed_in": "r²SCAN", "starting_structure": "a calculated one from the Materials Project"}, "values": {"has_imaginary_modes": false, "highest_frequency_cm-1": 386, "optical_frequencies_at_gamma_cm-1": [98, 98, 98, 131, 131, 131, 187, 187, 187, 237, 237, 295, 295, 295, 386], "frequencies_at_zone_boundary_cm-1": {"L": [79, 79, 94, 104, 104, 120, 166, 166, 183, 193, 193, 205, 209, 209, 285, 285, 295, 363], "X": [84, 84, 104, 104, 139, 159, 160, 160, 174, 183, 210, 210, 215, 218, 263, 263, 332, 341]}, "dispersion_cm-1": {"(ζ, 0, 0)": {"ζ = 0": [0, 0, 0, 98, 98, 98, 131, 131, 131, 187, 187, 187, 237, 237, 295, 295, 295, 386], "ζ = 1/4*": [39, 39, 67, 102, 102, 109, 133, 133, 135, 184, 189, 189, 233, 236, 292, 292, 296, 382], "ζ = 1/2": [66, 66, 105, 105, 120, 131, 144, 144, 150, 178, 193, 193, 221, 233, 284, 284, 302, 372], "ζ = 3/4*": [80, 80, 104, 104, 136, 155, 157, 157, 163, 191, 202, 203, 203, 228, 271, 271, 316, 357], "ζ = 1": [84, 84, 104, 104, 139, 159, 160, 160, 174, 183, 210, 210, 215, 218, 263, 263, 332, 341]}, "(ζ, ζ, 0)": {"ζ = 0": [0, 0, 0, 98, 98, 98, 131, 131, 131, 187, 187, 187, 237, 237, 295, 295, 295, 386], "ζ = 1/4*": [44, 56, 92, 103, 107, 114, 132, 132, 147, 186, 187, 191, 230, 233, 290, 291, 297, 379], "ζ = 1/2": [76, 93, 103, 124, 131, 135, 138, 142, 178, 182, 191, 203, 211, 226, 278, 281, 305, 361], "ζ = 3/4*": [86, 99, 102, 128, 135, 150, 151, 166, 166, 178, 199, 206, 217, 223, 267, 269, 324, 344], "ζ = 1": [84, 84, 104, 104, 139, 159, 160, 160, 174, 183, 210, 210, 215, 218, 263, 263, 332, 341]}, "(ζ, ζ, ζ)": {"ζ = 0": [0, 0, 0, 98, 98, 98, 131, 131, 131, 187, 187, 187, 237, 237, 295, 295, 295, 386], "ζ = 1/8*": [29, 29, 63, 98, 104, 104, 132, 132, 135, 187, 187, 187, 235, 235, 293, 293, 295, 383], "ζ = 1/4*": [53, 53, 98, 110, 111, 111, 142, 142, 148, 188, 188, 190, 228, 228, 290, 290, 296, 376], "ζ = 3/8*": [70, 70, 96, 108, 108, 121, 159, 159, 172, 189, 189, 198, 217, 217, 286, 286, 295, 367], "ζ = 1/2": [79, 79, 94, 104, 104, 120, 166, 166, 183, 193, 193, 205, 209, 209, 285, 285, 295, 363]}}, "density_of_states": {"bin_width_cm-1": 20, "percent_of_modes": [0, 0, 1, 3, 8, 12, 11, 8, 8, 12, 10, 6, 0, 7, 6, 3, 1, 3, 2, 0]}, "mean_frequency_cm-1": 186, "mean_frequency_by_element_cm-1": {"Zr": 159, "Ni": 206, "Zn": 134}, "debye_temperature_of_the_mean_frequency_K": 357, "widest_gap_cm-1": 26, "branch_groups": [{"branches": 14, "range_cm-1": [0, 237], "kinetic_energy_percent": {"Ni": 57, "Zn": 21, "Zr": 21}}, {"branches": 4, "range_cm-1": [263, 386], "kinetic_energy_percent": {"Ni": 99}}], "zero_point_energy_meV_per_atom": 34.6, "vibrational_free_energy_meV_per_atom": {"50 K": 34, "100 K": 31, "200 K": 15, "298 K": -12, "600 K": -138, "1000 K": -364}, "vibrational_entropy_J_per_K_mol_atoms": {"50 K": 2.3, "100 K": 9.3, "200 K": 22.0, "298 K": 30.9, "600 K": 47.6, "1000 K": 60.2}, "isochoric_heat_capacity_J_per_K_mol_atoms": {"50 K": 5.8, "100 K": 14.5, "200 K": 21.2, "298 K": 23.1, "600 K": 24.5, "1000 K": 24.8}, "isochoric_specific_heat_at_298_K_J_per_g_K": 0.354, "mean_on_site_force_constant_N_per_m": {"Zr": 148, "Ni": 171, "Zn": 74}, "rms_displacement_along_one_axis_at_298_K_Å": {"Zr": 0.071, "Ni": 0.077, "Zn": 0.09}, "rms_displacement_along_one_axis_at_0_K_Å": {"Zr": 0.036, "Ni": 0.041, "Zn": 0.046}}, "ground_state": {"method": "r²SCAN", "program": "dft", "energy_above_hull_meV_per_atom": 0, "magnetic_order": "none"}, "notes_on_the_results": {"notes": ["The zone's boundary is listed only where a wave doubles the cell. The softest mode there has 81% of its kinetic energy on Ni and 13% on Zr, and moves the atoms mostly across the wavevector. Ni moves furthest."]}, "run_times": {"this_property": ["r²SCAN single point (6 atoms, 12×12×12 k-mesh): 17 s on 4 vCPUs (AMD EPYC).", "r²SCAN single point, 24 runs: from 29 s (6 atoms, 12×12×12 k-mesh) to 3.1 min (24 atoms, 432 k-points) on 16 vCPUs, summing to 42 min.", "phonopy, phonon spectrum and thermal properties from given force constants (6 atoms): 2 s on 4 vCPUs (Intel Xeon).", "phonopy, phonon density of states from given force constants (6 atoms): 2 s on 4 vCPUs (Intel Xeon).", "phonopy, phonon dispersion from given force constants (6 atoms): 1 s on 4 vCPUs (Intel Xeon).", "Together these used 11 vCPU-hours."]}}